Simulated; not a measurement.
{"step": "Si2H6* → SiH3SiH2* + H*", "covered_by": "Cl*, 8 in the cell, or 7.8 a nm²", "face": "Ir(111)", "about": "Part of a network of reactions for the thermal atomic layer deposition of Ir on itself. The slab was cut from the crystal at rev-vdW-DF2's lattice (a = 3.859 Å), and is 11.1 Å thick, with its lowest 67% of atoms held. In rev-vdW-DF2's tests of this slab with Cl, CO and an adatom, a finer k-mesh than the energies' moved an energy of adsorption by up to 0.02 eV (1.0%), a wider cell (where the site was the same) by 0.05 eV (2.3%), and more held layers by 0.06 eV (2.9%), where the percentages are of those energies' mean size.", "method": "Plane-wave PAW DFT in our DFT code. rev-vdW-DF2 made the structures and vibrations, from starts that learned potentials proposed, and r²SCAN+rVV10, optB88-vdW and RPBE are single points on those structures. optB88-vdW is close kin to rev-vdW-DF2, so their agreement shows little. RPBE has no dispersion, so it binds large fragments too weakly, to the slab and to each other. A star marks what is adsorbed. Energies are electronic, with no zero-point energy unless they say so. PET-MAD ran with D3 dispersion. The slab is Ir96, with its lowest 64 atoms held, in a cell of 1.03 nm² by 30 Å, with a dipole correction. Its k-mesh is 2×2 shifted for structures and 3×3 shifted for energies, which are extrapolated from a Gaussian smearing of 0.2 eV. Each energy had a search for lower electronic states. rev-vdW-DF2's also tested for a magnet, and the other methods have spin only where it found one. In a bond or a structure the slab's atoms are marked (s) and the layer's (l), and z is from the slab's highest atom under the layer alone. Atoms count as bonded within 1.22 times the sum of their covalent radii plus 0.1 Å, and hollows of different stacking aren't told apart. Wavenumbers are with the slab held still, so by the reduced mass the stretch of a bond to one of its atoms is too low, by up to about half where that atom is much the lighter. The layer is held still too, so the stretch of a heavy atom's bond to one of its light atoms can be several times too low. The layer's copies are spectators, and whatever the equation names is added to them. Every structure has that same count, which stay whole on the slab but are arranged anew, and its energy is taken against the layer alone, as its own search arranged it, which needn't be the lowest way. What is added can squeeze the spectators into the rest of a small cell, which can cost more than on a wide face at this coverage. Only a metal atom that is added, bare or in a complex, may bond to spectators, and not if one of its ligands is their like. Any other bond to one counts as another species, and so as another step. Whether such a layer would form, or last at a process's temperature, isn't tested here. Each reactant and product is at its lowest found, in a cell of its own with the whole layer. But Si2H6* was sought by landing the free molecule, so a lower form may lie behind a barrier. A path may pass through such a form, and the values still count from the given one.", "the_layer_alone_in_rev-vdW-DF2": {"copies_by_their_bonds": {"Cl to 1 Ir": 4, "Cl to 3 Ir": 4}}, "search": "The learned potential PET-MAD began 18 scans and 40 guesses with the bonds half made, tried tops in 32 further arrangements of the spectators, and refined the lowest. DFT tried 2 of its lowest paths, and a lower one may exist. Moves between sites, of the spectators too, are taken to be faster than the step.", "known_errors": ["Against 15 barriers of small molecules on Ru, Rh, Ir and NiAl, derived from measurements (three are those of functionals that match molecular beams, one of them RPBE), the mean absolute error was 0.41 eV (46% of the mean size) in rev-vdW-DF2, 0.50 (55%) in r²SCAN+rVV10, 0.35 (39%) in optB88-vdW and 0.16 (18%) in RPBE. On average rev-vdW-DF2 put the 7 from the gas 0.56 eV (77%) too low, the 5 splittings on the surface 0.29 eV (31%) too low and the 3 recombinations 0.28 eV (22%) too high. In rev-vdW-DF2, 29 differences between them of over 0.2 eV (0.87 on average) were 58% off, and 86% had the right sign. So rev-vdW-DF2 missed our pass mark (0.2 eV and 25%, with differences under 50% off and 85% right in sign). RPBE met it. Trends between faces are barely tested. No measured case had a halogen, a precursor or a large ligand, or was on Mo or a silicide.", "That check is of clean faces. Among spectators only two values were checked, water's binding among O on Ru and CO's barrier to burning among O on Rh (with 0.44 of a layer, against the measured 0.5), and the mean absolute error was 0.18 eV (20% of the mean size) in rev-vdW-DF2, 0.33 (37%) in r²SCAN+rVV10, 0.18 (21%) in optB88-vdW and 0.27 (30%) in RPBE. These are too few for a pass.", "A lower arrangement may exist. A fragment that is no step's reactant has seldom had such a start.", "Of 161 random states and tops on covered faces, a search twice as long from another seed found one lower by over 0.1 eV for 29 (18%), by 1.12 eV at most, and only a higher one for 25. It found one for 1 of the 2 that had none.", "In 14 random cases with no spin in the narrower cells, VASP's r²SCAN+rVV10 gave the saddles' heights over their two ends within 0.008 eV of this program's on average (1.0% of their mean size), and 0.04 eV at worst."], "outcome": "On the lowest proposed path DFT found no saddle, and its start relaxed straight to the products. The top is no stationary point: DFT relaxed it with its reacting coordinates held where PET-MAD's path was highest, and with springs on any other bond within the adsorbate that was about to part.", "reaction_energy_eV": {"covered": {"rev-vdW-DF2": -1.92, "r²SCAN+rVV10": -2.11, "optB88-vdW": -1.63, "RPBE": -1.3, "range": "0.81 eV, 47% of their mean size (0.48 eV without RPBE)", "signs": "agree"}}, "in_rev-vdW-DF2": {"apart": {"Si2H6*": "Si to 1 Ir; H to 1 Ir", "H*": "H to 1 Ir", "SiH3SiH2*": "Si to 2 Ir; Si to 3 Ir; H to 1 Ir (×2)"}, "along_the_path": {"top": {"eV_against_the_top_on_the_structures_mesh": 0.0, "parting_Si1–H3_Å": 2.61, "bonded": "Si to 3 Ir; H to 1 Ir (×2); H to 2 Ir"}, "after": {"eV_against_the_top_on_the_structures_mesh": -0.15, "parting_Si1–H3_Å": 2.03, "bonded": "Si to 3 Ir; H to 1 Ir (×3)"}}, "at_the_top": {"bonds_to_the_slab_Å": {"Si1–Ir(s)": [2.31, 2.43, 2.45], "H2–Ir(s)": [1.66], "H3–Ir(s)": [1.66, 1.96], "H4–Ir(s)": [1.67]}, "own_bonds_Å": {"Si1–H2": 1.77, "Si1–H4": 1.77, "Si1–Si5": 2.35, "Si5–H6": 1.49, "Si5–H7": 1.49, "Si5–H8": 1.49}, "bader_charge_e": 1.05, "bader_charges_e": {"Si1": 1.14, "H2": -0.26, "H3": -0.01, "H4": -0.26, "Si5": 2.31, "H6": -0.62, "H7": -0.61, "H8": -0.63}, "work_function_eV": {"the_layer_alone": 6.01, "with_it": 5.53}, "wavenumbers_cm-1": "51 74 105 167 190 242 288 378 493 502 507 528 568 806 891 903 907 931 1757 1825 1853 2162 2186 2196", "to_the_nearest_spectators_Å": ["H2–Cl(l) 2.59", "H4–Cl(l) 2.61", "H3–Cl(l) 2.66"], "structure_Å": "Si1 0.00 0.00 1.75; H2 0.25 1.75 1.64; H3 -1.91 -1.69 1.17; H4 1.62 -0.69 1.61; Si5 -0.07 0.08 4.10; H6 1.16 -0.62 4.59; H7 -1.32 -0.60 4.52; H8 -0.07 1.52 4.50; Ir(s) -1.32 -0.68 -0.02; Ir(s) 0.12 1.70 -0.01; Ir(s) 1.48 -0.70 -0.05; Ir(s) -2.62 -3.04 -0.05; Cl(l) -1.12 3.83 2.34; Cl(l) 3.82 0.69 1.95; Cl(l) -4.06 -0.65 2.35"}}, "notes": ["Where a top lies below the reactants or the products, the barrier is only the rise to the higher of those.", "In RPBE the reactant lies above the free molecule at this structure, so barriers and rates from that state mean little there."], "doubts": ["The barrier to getting through the layer from the gas has no estimate here, and may be what limits this step.", "Some of these results are doubtful; see the notes after them."], "notes_on_the_results": {"doubts": ["Si2H6* has a pose 1.17 eV lower in rev-vdW-DF2 that counts as broken, though its Si–H distance is only 2.02 Å, so its energy depends on where a bond is taken to end.", "In rev-vdW-DF2 4 of 7 starts of Si2H6* didn't stay as they were. The lowest of those became SiH3SiH* + 2 H*, 1.47 eV below the given state, which may be short-lived.", "On PET-MAD 9 of 56 starts of Si2H6* broke up, so it may split where it reaches the slab, as most of those starts put it in a ready hole in the layer. Its state is only the lowest that stayed whole.", "Another path has a saddle in rev-vdW-DF2, at +0.56 eV from this top."]}, "run_times": ["a search for a fragment's layers with the learned potential PET-MAD (112 atoms): 2,053 s on 16 vCPUs (AMD EPYC).", "anneals by molecular dynamics, and relaxations with a learned potential, and not DFT (104 atoms): 101 s on one shared H100.", "relaxations with a learned potential, and not DFT (104 atoms): 1 s on one shared H100.", "rev-vdW-DF2 relaxation of a slab in our DFT code, 5 runs (104 atoms): 65 to 1,669 s each on 16 vCPUs (AMD EPYC, Intel Xeon).", "rev-vdW-DF2 single point on a slab in our DFT code, with a search for lower electronic states, 4 runs (104 to 112 atoms): 75 to 1,074 s each on 16 vCPUs (AMD EPYC, Intel Xeon).", "a search for a fragment's poses with the learned potential PET-MAD (104 atoms): 441 s on 16 vCPUs (AMD EPYC).", "a search for a fragment's poses among spectators with the learned potential PET-MAD (112 atoms): 1,106 s on 16 vCPUs (AMD EPYC).", "a search for a step's saddles with the learned potential PET-MAD (112 atoms): 1,470 s on 16 vCPUs (Intel Xeon).", "rev-vdW-DF2 search for a saddle and its ends in our DFT code, with the learned potential PET-MAD choosing the steps (112 atoms): 1,842 s on 16 vCPUs (Intel Xeon).", "r²SCAN+rVV10 single point on a slab in our DFT code, with a search for lower electronic states, 2 runs (104 to 112 atoms): 359 to 385 s each on 16 vCPUs (AMD EPYC, Intel Xeon).", "optB88-vdW single point on a slab in our DFT code, with a search for lower electronic states, 2 runs (104 to 112 atoms): 74 to 101 s each on 16 vCPUs (AMD EPYC).", "RPBE single point on a slab in our DFT code, with a search for lower electronic states, 2 runs (104 to 112 atoms): 64 to 120 s each on 16 vCPUs (AMD EPYC, Intel Xeon).", "rev-vdW-DF2 force constants of an adsorbate by finite differences in our DFT code, 2 runs (112 atoms): 748 to 2,222 s each on 16 vCPUs (AMD EPYC, Intel Xeon)."]}